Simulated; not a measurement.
{"formula": "V3Pd4", "space_group": "P6/mmm", "property": "orbital make-up of the electronic states", "method": {"name": "r²SCAN, with Löwdin's projections of the states", "program": "our DFT code", "known_error": "In our tests on 61 crystals, our DFT code and VASP agreed within 0.05 eV on a centre and 1 point on a share nine times in ten, but another choice of orbitals often changes a share by 10 to 60% of itself, and typically moves a centre by 0.1 eV, or by 0.3 for an early metal's d and 0.7 for a metal's p."}, "notes": ["Our DFT code projects the states on free atoms' orbitals, made orthogonal by Löwdin's method, and our own script averages over energy, so counts and shares are approximate.", "A shell's centre is the mean energy of the middle 80% of its filled states, over all its element's atoms, and its marks are the means around their 10% and 90% points. Its count includes its share of the bonds, so a formally empty shell has one too.", "Energies are from the Fermi level, and states are counted down to −12 eV, or −17 for V 3d. A shell may have gaps between its marks, so its centre is a mean and needn't be a level. Weight in a distant band can pull a mark far out, and the centre too.", "Densities of states are of both spins, and are converged to about 5%, except beside narrow peaks and in dips. Those at the Fermi level are averaged over about 0.1 eV, so beside a steep edge they take in its tail.", "The rest of the states lies in shells that aren't named, such as most elements' outer s, or in no orbital, as between the atoms. Most metals' empty p shells aren't projected on, so their neighbours' counts and shares take in part of that weight."], "structure": {"cell": {"a": 4.802, "c": 4.933}, "sites": [["V", "3f", 0.5, 0, 0], ["Pd", "2d", "1/3", "2/3", 0.5], ["Pd", "2e", 0, 0, 0.2552]], "relaxed_in": "r²SCAN", "starting_structure": "a calculated one from the Alexandria database"}, "values": {"filled_shells": {"V 3d": {"electrons_per_atom": 3.9, "centre_eV": -1.82, "lower_mark_eV": -4.3, "upper_mark_eV": -0.3}, "Pd 4d": {"electrons_per_atom": 9.2, "centre_eV": -3.23, "lower_mark_eV": -5.0, "upper_mark_eV": -1.3}}, "states_at_the_fermi_level_per_eV_per_atom": 0.87, "mean_states_per_eV_per_atom_in_ranges_from_the_fermi_level": {"−1.5 to 0 eV": 1.12, "−0.3 to 0 eV": 0.89, "0 to 0.3 eV": 0.83, "0 to 1.5 eV": 0.78}, "shares_at_the_fermi_level_percent": {"V 3d": 59, "Pd 4d": 29, "the rest": 12}, "states_at_the_fermi_level_per_eV_per_atom_of_its_element": {"V 3d": 1.2, "Pd 4d": 0.44}}, "ground_state": {"method": "r²SCAN", "program": "our DFT code", "energy_above_hull_meV_per_atom": 123, "magnetic_order": "none"}, "notes_on_the_results": {"notes": ["Within 1.5 eV of the Fermi level the density of states, per eV and atom and averaged over about 0.1 eV, is highest (1.62) at −1.20 eV. Within 1.5 eV of the Fermi level it is lowest (0.32) at +0.80 eV."]}, "run_times": {"this_property": ["Our DFT code, r²SCAN single point with density of states (7 atoms, 567 k-points, 3,328-point k-mesh for the density of states): 21 s on 4 vCPUs (AMD EPYC)."]}}